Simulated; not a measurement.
{"formula": "SnF2", "space_group": "P4_12_12", "property": "spin–orbit splittings at the band edges", "method": {"name": "r²SCAN with spin–orbit coupling", "program": "dft", "known_error": "In our tests on 11 semiconductors with no atom heavier than tellurium, r²SCAN's split-off energies were typically 5% under the measured ones (in Carrier and Wei, arXiv:cond-mat/0403409), while its gaps are usually too narrow, and its spin splittings have had only one test against measurement (Sakano et al., arXiv:1205.3005)."}, "notes": ["The bands, and so the gap, were made self-consistent with spin–orbit coupling, with no atom moved.", "Coordinates of k are in the reciprocal axes of the conventional cell.", "The remaining notes are on the crystal's structure and ground state.", "A real form can lie above another if it is made at high pressure or temperature. DFT can also misrank two forms, as r²SCAN puts rutile above anatase, and hcp Co above bcc.", "The gap of a halide in r²SCAN is typically 25 to 35% too narrow, by our tests."], "values": {"r²SCAN_gap_without_the_coupling_eV": 3.66, "r²SCAN_gap_with_the_coupling_eV": 3.63, "valence_top_at": "Γ", "conduction_bottom_at": "near k = (0.49, 0.49, 0)", "valence_spin_splitting_meV": 0, "valence_spin_splitting_coefficient_α_eV_Å": "under 0.05", "conduction_spin_splitting_meV": 5}, "structure": {"cell": {"a": 5.056, "c": 8.594}, "sites": [["Sn", "4a", 0.0024, 0.0024, 0], ["F", "8b", 0.1349, 0.2789, 0.6569]], "relaxed_in": "r²SCAN", "starting_structure": "a calculated one from the Materials Project"}, "ground_state": {"method": "r²SCAN", "program": "dft", "energy_above_hull_meV_per_atom": 8, "magnetic_order": "none"}, "notes_on_the_results": {"notes": ["Without the coupling, neither edge is a threefold level that lies clear of the other bands, so no split-off energy is given.", "Spins at the valence edge: the band's two branches lie within 1 meV of each other. Near Γ they have no splitting that is linear in k, or one with a coefficient under 0.05 eV Å.", "Spins at the conduction edge: the next level's spin isn't opposed to the edge's. The edge and the nearest level with an opposed spin lie 5.1 meV apart. The edge lies 0.018 Å⁻¹ from M, where time reversal makes them meet, and 1.2 meV lower than the band there. At M the level is fourfold, or nearly, so no one linear coefficient describes it.", "The remaining notes are on the crystal's structure and ground state.", "The crystal lies 8 meV per atom above another structure of this formula, one from our own calculations in space group Pbcn."]}, "run_times": {"this_property": ["r²SCAN+SOC single point with band energies (12 atoms, 75 k-points, with a search for the band edges over many further k-points): 27 s on 16 vCPUs (AMD EPYC)."]}}